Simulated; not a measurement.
{"material": "amorphous GeO₂", "nominal_atomic_percent": {"Ge": 33.33, "O": 66.67}, "how_its_cells_were_made": "The learned potential PET-MAD-S 1.6 cooled 6 melts of about 99 atoms (starting temperature 3300 to 3700 K) at 73 to 82 K/ps, with its pressure corrected to DFT's, to 45% of their starting temperature, and then to 300 K in a few ps. VASP, in r²SCAN+rVV10 without spin, then relaxed each glass's atoms and volume at 0 K. Springs kept the hot anions from pairing. So fast a quench leaves more disorder than a real glass has, and the composition may really crystallise or unmix.", "cell": "Number 3 of 6. One cell's values scatter about the glass's.", "atoms_in_the_cell": {"Ge": 33, "O": 66}, "structure": {"method": "A learned potential's quench, last relaxed in r²SCAN+rVV10 by our DFT code.", "cubic_cell_side_angstrom": 11.302, "positions_angstrom": {"Ge": [[6.7, 8.56, 1.58], [0.62, 9.46, 6.1], [8.04, 2.29, 7.74], [3.77, 2.46, 10.75], [0.71, 3.72, 2.85], [10.51, 4.7, 5.42], [8.49, 5.93, 0.91], [3.94, 0.21, 8.65], [9.2, 6.75, 9.38], [3.48, 7.55, 6.38], [0.22, 8.6, 10.53], [11.03, 7.36, 2.1], [8.84, 8.47, 6.78], [8.4, 11.09, 8.84], [4.65, 2.6, 3.45], [2.5, 5.21, 0.5], [2.12, 6.74, 8.94], [2.01, 1.33, 1.75], [9.15, 0.33, 0.37], [3.6, 7.97, 1.7], [6.56, 4.89, 3.17], [6.06, 1.12, 1.21], [0.87, 11.11, 8.89], [2.32, 10.15, 3.57], [10.57, 2.17, 9.53], [6.32, 7.3, 5.29], [4.72, 0.39, 5.41], [4.91, 9.79, 11.0], [7.35, 4.62, 6.02], [1.68, 5.91, 4.45], [8.02, 0.03, 5.65], [9.16, 9.86, 2.95], [0.09, 4.62, 8.24]], "O": [[4.93, 4.27, 3.02], [1.65, 5.37, 7.98], [10.51, 4.05, 3.77], [5.09, 10.98, 0.98], [10.3, 6.0, 8.3], [1.0, 6.54, 2.96], [7.76, 1.18, 0.96], [1.05, 8.14, 9.04], [10.49, 8.46, 6.31], [1.21, 4.32, 1.26], [11.03, 3.69, 6.77], [7.45, 9.83, 2.54], [4.96, 8.28, 5.78], [10.2, 1.61, 11.17], [2.44, 1.49, 0.07], [1.91, 6.36, 10.63], [2.54, 10.63, 9.15], [10.17, 5.96, 1.43], [8.26, 7.71, 8.23], [0.85, 1.53, 9.02], [4.01, 1.89, 9.1], [0.56, 2.02, 2.47], [8.28, 5.74, 10.48], [8.54, 1.6, 6.16], [9.16, 3.07, 8.79], [0.64, 8.29, 0.91], [0.83, 10.18, 4.5], [0.49, 10.74, 7.22], [3.21, 6.29, 5.2], [5.94, 1.55, 2.89], [4.55, 2.12, 5.13], [3.24, 2.29, 2.52], [3.76, 10.87, 4.22], [8.94, 5.34, 5.87], [9.17, 10.7, 4.51], [6.28, 5.95, 6.4], [3.49, 8.84, 0.15], [1.93, 4.22, 4.02], [2.65, 8.51, 3.07], [2.1, 8.57, 6.19], [3.47, 6.24, 1.55], [7.49, 4.74, 1.7], [0.06, 10.31, 10.24], [0.05, 3.79, 9.76], [6.55, 6.56, 3.72], [8.33, 10.21, 7.19], [4.06, 11.29, 6.95], [5.33, 2.36, 0.22], [7.78, 8.27, 5.42], [9.92, 7.9, 10.47], [0.31, 6.07, 5.52], [6.3, 8.75, 11.18], [7.13, 0.96, 8.5], [8.03, 7.48, 1.52], [6.92, 3.54, 7.3], [1.97, 10.94, 2.06], [5.16, 10.5, 9.44], [5.19, 8.27, 2.38], [8.4, 10.49, 10.46], [7.15, 3.85, 4.46], [10.1, 8.4, 3.18], [6.36, 11.07, 5.31], [9.88, 0.62, 8.6], [9.93, 10.72, 1.64], [3.47, 4.17, 10.79], [3.61, 7.21, 8.11]]}}, "density": {"method": "The volume that VASP's r²SCAN+rVV10 gave after the learned potential's quench.", "known_error": "It was 4% from the measured density (root mean square) in 45 oxide glasses and dense films.", "g_per_cm3": 3.97}, "thermal_conductivity": {"method": "Calculated by the harmonic theory of Allen and Feldman, in r²SCAN+rVV10 without spin, by our plane-wave PAW DFT code. That relaxed the cell's atoms again at its volume, to 0.003 eV/Å, and found its force constants by perturbation theory, at 500 eV and Γ. They were interpolated to 4×4×4 wavevectors, with the long-ranged forces of the Born charges. A mode's diffusivity sums its couplings to the others by the heat flux, and we gave that sum's delta function a Gaussian's standard deviation of 1.1 meV, which is four spacings of the lower half of the modes. The modes have Bose–Einstein statistics, and the structure is frozen at every temperature. Anharmonicity, the long free paths of sound waves, any electrons' heat and a film's interfaces are left out.", "known_error": "It usually reads low, and it failed its check on films. For about 55 bulk oxide glasses at room temperature, it gave a median 0.8 of the measured value, and 0.65 to 1.1 for eight in ten. About a quarter of those were measured as diffusivities, which we multiplied by our own heat capacities. For 19 oxide and nitride films the median was 0.8 too, but that range was 0.5 to 1.6, and it predicted the changes between one laboratory's films no better than assuming none. In–Zn and In–Ga–Zn oxides read 0.45 to 0.75, and no oxide of Hf or Zr could be checked. Other temperatures are nearly unchecked, and the cold values can be much lower still, as Si₃N₄'s was at 100 K.", "at_300_k_w_per_m_k": 0.589, "along_x_y_and_z_at_300_k_w_per_m_k": [0.527, 0.587, 0.652], "by_temperature_w_per_m_k": {"100 K": 0.368, "150 K": 0.466, "200 K": 0.523, "250 K": 0.561, "300 K": 0.589, "400 K": 0.625, "500 K": 0.647, "600 K": 0.66}}, "dielectric_response": {"method": "Perturbation theory in r²SCAN+rVV10 by our DFT code, on a shifted 2×2×2 mesh, with the ions' part from the harmonic modes at Γ. One soft mode can dominate that part in a cell.", "known_error": "These weren't themselves checked against measurements. In 356 oxide cells both constants were a median 2% above those of a method in VASP, whose static constant erred by about 25% against measured oxides. That one was 1.6 to 1.8 times too high for five of nine films with much La or Zr, and only 0.4 to 0.6 of the four highest measured constants, those of Nb₂O₅, SrTa₂O₆, LaLuO₃ and a bismuth borate.", "electronic_dielectric_constant": 2.82, "static_dielectric_constant": 6.58, "mean_born_charges_e": {"Ge": 3.32, "O": -1.66}}, "run_times": ["r²SCAN+rVV10 relaxation, perturbation theory with a field and Allen–Feldman sums in our DFT code (99 atoms): 549 s on 16 vCPUs (AMD EPYC)."]}